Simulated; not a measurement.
{"formula": "GeSiS3", "space_group": "P2_1/c", "property": "dielectric response", "method": {"name": "r²SCAN perturbation theory for the field, and r²SCAN+rVV10 finite displacements for the vibrations, at 0 K", "program": "dft", "known_error": "In our tests against measurements, in r²SCAN, electronic permittivities of main-group and closed-shell compounds were typically 4% too high (65 crystals), and static ones under 20 were 4% off (85, mostly measured at room temperature)."}, "notes": ["The indices and the reflectance, at normal incidence, hold well below the gap and above the vibrations, and the polarisability is by Clausius and Mossotti's relation. A single permittivity is a mean over directions, and the single index and the reflectance follow from the mean electronic permittivity. The principal indices are listed lowest first, and the birefringence is their spread.", "Tensors have x along a and y in the plane of a and b, and a Born tensor is that of the atom at its site's listed position, with a row for each direction of the field. An element's sites are numbered in the structure's order.", "The listed frequencies are harmonic, at Γ and transverse, with each degenerate set given once. Stability away from Γ wasn't calculated.", "The remaining notes are on the crystal's structure and ground state.", "The gap in r²SCAN+rVV10 is typically 20 to 30% too narrow, by our tests."], "structure": {"cell": {"a": 7.05, "b": 10.491, "c": 6.562, "beta": 107.14}, "sites": [["Ge", "4e", 0.1244, 0.0429, 0.2774], ["Si", "4e", 0.3083, 0.7245, 0.4861], ["S", "4e", 0.0492, 0.664, 0.9], ["S", "4e", 0.2169, 0.5296, 0.4398], ["S", "4e", 0.5084, 0.7355, 0.8039]], "relaxed_in": "r²SCAN+rVV10", "starting_structure": "a calculated one from the Alexandria database"}, "values": {"static_permittivity": 10.8, "electronic_permittivity": 5.85, "ionic_permittivity": 4.98, "refractive_index": 2.42, "principal_refractive_indices": [2.215, 2.467, 2.558], "birefringence": 0.343, "reflectance_below_the_gap": 0.172, "electronic_polarisability_Å3_per_formula_unit": 17.1, "static_permittivity_tensor": [[7.43, 0, -3.24], [0, 12.1, 0], [-3.24, 0, 12.9]], "electronic_permittivity_tensor": [[5.15, 0, -0.58], [0, 6.09, 0], [-0.58, 0, 6.3]], "born_charges_e": [{"site": "Ge", "mean": 2.51, "tensor": [[1.9, -0.03, -0.61], [-0.59, 2.71, 0.08], [-0.57, -0.04, 2.92]]}, {"site": "Si", "mean": 2.81, "tensor": [[2.32, 0.63, -0.1], [-0.51, 3.16, -0.22], [-0.19, -0.32, 2.94]]}, {"site": "S1", "mean": -1.95, "tensor": [[-1.38, -0.29, 0.24], [-0.66, -3.01, -0.4], [0.48, -0.49, -1.45]]}, {"site": "S2", "mean": -1.79, "tensor": [[-1.44, -0.74, 0.13], [-0.75, -1.95, 0.28], [-0.15, 0.56, -1.98]]}, {"site": "S3", "mean": -1.59, "tensor": [[-1.41, 0.05, 0.34], [-0.06, -0.91, -0.26], [0.42, -0.31, -2.44]]}], "infrared_active_frequencies_cm-1": [55, 66, 81, 98, 107, 127, 135, 142, 165, 175, 188, 201, 222, 227, 270, 273, 283, 312, 323, 392, 410, 457, 486, 513, 513, 534, 604], "permittivity_that_each_adds": [0.22, 0.01, 1.14, 0.06, 0.57, 0.1, 0.09, 0.4, 0.42, 0.07, 0.03, 0.07, 0.11, 0.35, 0.05, 0.18, 0.18, 0.02, 0.08, 0.01, 0.01, 0.34, 0.25, 0.02, 0.03, 0.08, 0.12], "other_optical_frequencies_cm-1": [58, 65, 75, 82, 92, 102, 109, 122, 126, 131, 151, 158, 172, 176, 186, 214, 224, 273, 276, 285, 306, 320, 403, 404, 456, 503, 505, 512, 559, 604], "highest_polar_longitudinal_frequency_cm-1": 626}, "ground_state": {"method": "r²SCAN+rVV10", "program": "dft", "energy_above_hull_meV_per_atom": 26, "magnetic_order": "none"}, "notes_on_the_results": {"notes": ["Light that passes straight through the layers has indices of 2.467 and 2.554, which differ by 0.087.", "For a field straight across the layers the static permittivity is 6.09. Of the 4.98 that the ions add to the mean permittivity, 1.14 comes from the vibration at 81 cm⁻¹ (kinetic energy 47% S, 40% Ge and 13% Si), 0.57 from that at 107 cm⁻¹ (49% S and 47% Ge) and 0.42 from that at 165 cm⁻¹ (71% S, 19% Ge and 11% Si). The lowest vibration that adds 0.1 or more is at 55 cm⁻¹ (67% Ge and 31% S), and adds 0.22. The polar vibrations' mean frequency, weighted by what each adds and taken over inverse squares, is 115 cm⁻¹.", "The lowest optical vibration's kinetic energy is 67% Ge and 31% S, and the highest one's 69% Si and 31% S.", "The structure's symmetry forbids piezoelectricity."]}, "run_times": {"this_property": ["r²SCAN+rVV10 finite-difference Γ-point phonons with their ground state (20 atoms, 32 k-points): 2.1 min on 16 vCPUs (AMD EPYC).", "r²SCAN DFPT permittivity and Born charges with their ground state (20 atoms, 32 k-points, further k-points of its own for the field's response): 4 s on one H100 GPU.", "Together these used 33 vCPU-minutes and 4 s of an H100."]}}